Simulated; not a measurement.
{"formula": "Sr2CaPd2Pt7", "space_group": "R-3m", "property": "electric field gradients and quadrupole couplings", "method": {"name": "r²SCAN", "program": "our DFT code", "known_error": "These runs use's own PAW data, which differ from the ground state's."}, "notes": ["The gradients are for atoms at rest. Vzz is the tensor's principal value of largest size. A coupling is the size of eQVzz/h, for the isotope's tabulated quadrupole moment Q (Stone, IAEA, INDC(NDS)-0833, 2021). A site's number counts its element's sites in the structure's order.", "Spin–orbit coupling is left out, which can move the gradients at and beside Pt. In our tests it moved some heavy elements' by next to nothing, and Bi's in Bi₂Se₃ by over half."], "caution": "Some of these results are doubtful; see the notes after them.", "values": {"sites": {"Sr": {"Vzz_1e21_V_per_m2": 0.16, "asymmetry": 0.0, "isotope": "87Sr", "quadrupole_coupling_size_MHz": 1.17, "highest_NQR_line_MHz": 0.195}, "Ca": {"Vzz_1e21_V_per_m2": 2.69, "asymmetry": 0.0, "isotope": "43Ca", "quadrupole_coupling_size_MHz": 2.65, "highest_NQR_line_MHz": 0.569}, "Pd": {"Vzz_1e21_V_per_m2": -4.98, "asymmetry": 0.0, "isotope": "105Pd", "quadrupole_coupling_size_MHz": 79.5, "highest_NQR_line_MHz": 23.8}, "Pt1": {"Vzz_1e21_V_per_m2": -24.1, "asymmetry": 0.0, "Vzz_axis": "along c"}, "Pt2": {"Vzz_1e21_V_per_m2": -20.0, "asymmetry": 0.54, "Vzz_axis": "at 42° to its shortest bond (to Pd)"}}}, "structure": {"cell": {"a": 5.424, "c": 26.785}, "sites": [["Sr", "6c", 0, 0, 0.1407], ["Ca", "3a", 0, 0, 0], ["Pd", "6c", 0, 0, 0.332], ["Pt", "3b", 0, 0, 0.5], ["Pt", "18h", 0.1658, 0.8342, 0.2502]], "relaxed_in": "r²SCAN", "starting_structure": "a calculated one from the Open Quantum Materials Database"}, "ground_state": {"method": "r²SCAN", "program": "our DFT code", "energy_above_hull_meV_per_atom": 40, "magnetic_order": "none"}, "notes_on_the_results": {"notes": ["At Pt2, a coarser mesh of k-points changes the gradient by 6%.", "By Löwdin's projections in our DFT code, Pt1's d orbitals hold 8.97 electrons, and dxy + dx²−y² − (dxz + dyz)/2 − dz² is +0.22, with z along the axis of Vzz; Pt2's d orbitals hold 9.00 electrons, and dxy + dx²−y² − (dxz + dyz)/2 − dz² is +0.20, with z along the axis of Vzz. These counts move charge from anions to cations, so they compare only between sites with like neighbours, and to about 0.03 electron. A positive imbalance makes Vzz more positive, but uneven p orbitals, which aren't counted, often outweigh it.", "The gradient at Pd, Pt1 and Pt2 is what is left of large parts that cancel. In our repeats of gradients over 0.3 × 10²¹ V/m² that passed our other checks, our DFT code's and VASP's sizes differed by over a quarter at 3 of 36 sites of Pd.", "At Sr, Ca and Pd, a coarser mesh of k-points may change the gradient by up to a quarter, or by 0.04 × 10²¹ V/m² where it is small.", "We haven't compared a gradient at Pt1 and Pt2 with measurement, so the known error doesn't cover it."]}, "run_times": {"this_property": ["Our DFT code, r²SCAN single point with electric field gradients (12 atoms, 864 k-points): 74 s on 4 vCPUs (Intel Xeon).", "Our DFT code, r²SCAN single point with electric field gradients on a coarser k-mesh as a check (12 atoms, 500 k-points): 30 s on 4 vCPUs (Intel Xeon).", "Our DFT code, r²SCAN single point (12 atoms, 500 k-points): 52 s on 4 vCPUs (Intel Xeon).", "Together these used 10 vCPU-minutes."]}}